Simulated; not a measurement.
{"formula": "NaAgSiF6", "space_group": "P312", "property": "spin–orbit splittings at the band edges", "method": {"name": "r²SCAN with spin–orbit coupling", "program": "dft", "known_error": "In our tests on 11 semiconductors with no atom heavier than tellurium, r²SCAN's split-off energies were typically 5% under the measured ones (in Carrier and Wei, arXiv:cond-mat/0403409), while its gaps are usually too narrow, and its spin splittings have had only one test against measurement (Sakano et al., arXiv:1205.3005)."}, "notes": ["The bands, and so the gap, were made self-consistent with spin–orbit coupling, with no atom moved.", "The remaining notes are on the crystal's structure and ground state.", "r²SCAN puts Cu's and Ag's filled d levels too high, so such a compound's gap is typically 1 to 2 eV too narrow, and can close."], "structure": {"cell": {"a": 5.586, "c": 4.538}, "sites": [["Na", "1a", 0, 0, 0], ["Ag", "1d", "1/3", "2/3", 0.5], ["Si", "1f", "2/3", "1/3", 0.5], ["F", "6l", 0.4122, 0.0903, 0.7161]], "relaxed_in": "r²SCAN", "starting_structure": "a calculated one from the Alexandria database"}, "values": {"r²SCAN_gap_without_the_coupling_eV": 3.56, "r²SCAN_gap_with_the_coupling_eV": 3.44, "valence_top_at": "A", "conduction_bottom_at": "Γ", "valence_spin_splitting_meV": 0, "valence_spin_splitting_coefficient_α_eV_Å": "under 0.05", "conduction_spin_splitting_meV": 0, "conduction_spin_splitting_coefficient_α_eV_Å": "under 0.05"}, "ground_state": {"method": "r²SCAN", "program": "dft", "energy_above_hull_meV_per_atom": 55, "magnetic_order": "none"}, "notes_on_the_results": {"notes": ["Without the coupling, neither edge is a threefold level that lies clear of the other bands, so no split-off energy is given.", "Spins at the valence edge: the band's two branches lie within 1 meV of each other. Near A they have no splitting that is linear in k, or one with a coefficient under 0.05 eV Å.", "Spins at the conduction edge: the band's two branches lie within 1 meV of each other. Near Γ they have no splitting that is linear in k, or one with a coefficient under 0.05 eV Å."]}, "run_times": {"this_property": ["r²SCAN+SOC single point with band energies (9 atoms, 80 k-points, with a search for the band edges over many further k-points): 7 s on 16 vCPUs (Intel Xeon)."]}}